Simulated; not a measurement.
{"title": "Dissociative adsorption, on Mo(110), with half a layer of O in threefold hollows (2×1): HfCl₄ dissociates at its bond to Cl", "sort": "dissociative adsorption", "process": "Steps of this sort occur in chemical vapour and atomic layer deposition. These molecules and this surface are one of many combinations that were calculated for comparison, and need not be a working process.", "equation": "HfCl₄ → HfCl₃* + Cl*", "notation": "A star marks what is bound to the surface.", "surface": "Mo(110), with half a layer of O in threefold hollows (2×1)", "molecules": ["HfCl₄, hafnium tetrachloride"], "series": [{"series": "on several surfaces: HfCl₄ dissociates at its bond to Cl", "what_changes": "the surface", "here": "Mo(110), with half a layer of O in threefold hollows (2×1)"}, {"series": "on Mo(110), with half a layer of O in threefold hollows (2×1): MCl₄ dissociates at its bond to Cl", "what_changes": "the central atom M", "here": "Hf"}, {"series": "on Mo(110), with half a layer of O in threefold hollows (2×1): HfL₄ dissociates at its bond to L", "what_changes": "the ligand L", "here": "Cl"}], "method": {"slab": "The slab was cut from the bulk crystal, with 4 atomic layers. The lowest 2 are held at the bulk's places. The cell has r²SCAN+rVV10's own lattice constants. The pattern of O is borrowed from W(110). For this record DFT relaxed all but the 32 held atoms of the slab's 72 (Mo₆₄O₈), in a periodic cell of 10.89 by 10.89 Å at 109° (1.12 nm²) that is 27.5 Å high.", "dft": "Plane-wave PAW DFT in our DFT code, with a cutoff of 540 eV (around which the plane waves fade out), a 3×3 mesh of k-points centred on Γ, Gaussian smearing of 0.2 eV and a dipole correction. Each gas is one molecule in a box, at the same cutoff. Structures were converged on r²SCAN+rVV10's own forces, to 0.03 eV/Å unless a doubt says otherwise, by our optimiser, in which a learned potential only chooses the next point. Each energy is then a single point with a search for lower electronic states, magnetic ones included. The values in rev-vdW-DF2 and RPBE are such single points on r²SCAN+rVV10's structures, and not those methods' own minima or saddles. RPBE has no dispersion term, so can put a state that dispersion binds, as it does a large adsorbed molecule, far too high.", "search": "Paths were searched with the potential PET-MAD (PET-MAD-S 1.6, learned from r²SCAN without spin), with D3(BJ) added. From 18 choices of reacting atoms it relaxed 196 poses with the bonds half made, tried to climb from 32 of them to saddles, and drove the bonds from 20 other starts, and found 38 paths, repeats included. The choices were of these sorts: with the molecule's Hf brought to an O atom bonded to three Mo, and its Cl to a Mo atom bonded to ten Mo and one O; with the molecule's Hf brought to an O atom bonded to three Mo, and its Cl to a Mo atom bonded to ten Mo and two O; over one Mo atom; with the molecule's Hf brought to a Mo atom bonded to ten Mo and one O, and its Cl to a Mo atom bonded to ten Mo and one O; with the molecule's Hf brought to a Mo atom bonded to ten Mo and two O, and its Cl to a Mo atom bonded to ten Mo and one O; with the molecule's Hf brought to a Mo atom bonded to ten Mo and one O, and its Cl to a Mo atom bonded to ten Mo and two O; with only the ligand brought to a Mo atom bonded to ten Mo and one O. A second learned potential made 164 further searches for saddles and relaxed 200 poses of the adsorbed gas. The path that is given began as the second potential's proposal. 10 of the lowest paths were then tried in DFT. The record gives one that runs downhill from the gas if there is one, and otherwise the lowest, preferring those without side reactions. Each saddle has a negative curvature in DFT, and was followed down on both sides. A lower path, or another reaction altogether, may exist. Any barrier between the gas and the path's start wasn't searched for in DFT.", "zero_point_terms": "They are harmonic, from the vibrations of 9 atoms at and around the reacting bonds, with all the others held. Each is for r²SCAN+rVV10's own states, and needn't suit a method whose value is between others.", "warnings": "The optimiser's points go through the program's interface for dynamics, which can warn of a trajectory's energy whenever the search jumps to an unrelated structure. A real change of electronic state at a given structure shows against its single point, and is then listed as a doubt."}, "known_errors": ["This sort of step missed our check against measurements. Against 10 barriers from the gas to the dissociation of H₂, CH₄ and NH₃ on elemental metals, derived from experiments, r²SCAN+rVV10 was off by 0.34 eV on average (55% of their mean size), and too low in 9. Of 24 differences over 0.3 eV between those cases, r²SCAN+rVV10 had the right sign in 24, and was off by 0.26 eV (35%) on average. Most of the references are for a rigid face, where ours relaxes. That of H₂ on Ru is on the way in from the gas, where ours is a later saddle. No precursor was checked.", "In 97 random steps of this kind, searched with one potential, a second search with twice the tries found a path more than 0.1 eV lower, or one with no barrier, in 16, where barriers averaged 0.9 eV. Three slower ones hadn't ended, and neither search can find a mechanism that wasn't among its routes.", "On our structures, mostly of non-metals, VASP's single points repeated 133 of r²SCAN+rVV10's barriers to 0.008 eV on average (1% of their mean size), and 159 reaction energies to 0.012 eV (1%). A finer k-mesh moved such values by under 0.01 eV on average (under 1%), and by 0.17 eV at most.", "Energies are electronic ones, extrapolated to no smearing, with no zero-point, thermal or entropy terms and no spin–orbit coupling. They hold for this slab and coverage, and the slab's size wasn't varied for this case."], "doubts": ["Some of these results are doubtful; see the notes after them."], "reacting_bonds": {"site_and_mechanism": "with the molecule's Hf brought to an O atom bonded to three Mo, and its Cl to a Mo atom bonded to ten Mo and two O", "bonds_to_break": ["Hf73–Cl75"], "pairs_that_the_search_drew_together": ["Hf73–O65", "Cl75–Mo54"]}, "outcome": "One saddle was found on the path.", "values": [{"quantity": "barrier, with further reactions", "definition": "The energy of the saddle less that of the path's start. It isn't that of the equation as written, since other bonds have changed too (in the path's start, Mo49–Hf73, Mo50–Hf73, Mo50–Cl76, Mo51–Cl76, Mo54–Hf73, Mo62–Cl76 and O66–Hf73 formed, and Hf73–Cl76 parted).", "eV": {"r²SCAN+rVV10": 0.02, "rev-vdW-DF2": 0.04, "RPBE": 0.11}, "agreement": "The slab's 2 methods with dispersion span 0.02 eV.", "zero_point_term_to_add_eV": {"r²SCAN+rVV10": -0.01}}, {"quantity": "saddle's energy from the gas", "definition": "The energy of the saddle less that of the reactants apart. It's negative where the saddle lies below the gas's level.", "eV": {"r²SCAN+rVV10": -2.52, "rev-vdW-DF2": -2.1, "RPBE": -0.2}, "agreement": "The slab's 2 methods with dispersion agree on the sign, and span 0.42 eV, or 17% of r²SCAN+rVV10's value. RPBE, without dispersion, has the same sign as r²SCAN+rVV10.", "zero_point_term_to_add_eV": {"r²SCAN+rVV10": 0.02}}, {"quantity": "reverse barrier", "definition": "The energy of the saddle less that of the path's end.", "eV": {"r²SCAN+rVV10": 0.29, "rev-vdW-DF2": 0.24, "RPBE": 0.03}, "agreement": "The slab's 2 methods with dispersion span 0.05 eV, or 17% of r²SCAN+rVV10's value.", "zero_point_term_to_add_eV": {"r²SCAN+rVV10": 0.0}}, {"quantity": "reaction energy", "definition": "The energy of the path's end less that of the reactants apart. It's negative where the step releases energy. The product is the minimum in which this path ends, and may not be the lowest.", "eV": {"r²SCAN+rVV10": -2.81, "rev-vdW-DF2": -2.34, "RPBE": -0.23}, "agreement": "The slab's 2 methods with dispersion agree on the sign, and span 0.47 eV, or 17% of r²SCAN+rVV10's value. RPBE, without dispersion, has the same sign as r²SCAN+rVV10.", "zero_point_term_to_add_eV": {"r²SCAN+rVV10": 0.02}}, {"quantity": "reaction energy to the lowest product found", "definition": "The same equation's energy, to the lowest product of a separate search over sites and conformers, which a learned potential proposed and DFT relaxed. No path to that product was calculated. This case's series take this value. Its route or site, before it relaxed: with only the ligand brought to a Mo atom bonded to ten Mo and one O. In it Hf73 is bonded to O71, O72, Cl76, Cl75, Cl77, Mo64, Mo60 and Mo59; Cl74 is bonded to Mo49, Mo61 and Mo50.", "eV": {"r²SCAN+rVV10": -2.98, "rev-vdW-DF2": -2.55, "RPBE": -0.58}, "agreement": "The slab's 2 methods with dispersion agree on the sign, and span 0.43 eV, or 14% of r²SCAN+rVV10's value. RPBE, without dispersion, has the same sign as r²SCAN+rVV10."}], "rate_constants": {"about": "log₁₀ of rates in s⁻¹ over one saddle at one site, by harmonic transition-state theory. Each takes its method's energies, and r²SCAN+rVV10's quantum vibrations of the atoms that the zero-point terms cover, with those under 50 cm⁻¹ raised to that. The spread is that of the methods with dispersion. It isn't the whole error, since tunnelling, other paths, anharmonic motion and the other atoms' entropy are left out. None is given where a barrier is too low for the theory, or from a molecule that the method binds by under 3kT. They haven't been checked against measurements, and aren't rates of growth or etching.", "tables": [{"of": "Backwards from the path's end over the saddle.", "rates": [{"celsius": 100, "log10_per_second": {"r²SCAN+rVV10": 8.5, "rev-vdW-DF2": 9.1, "RPBE": 11.9}, "spread_in_decades": 0.6}, {"celsius": 200, "log10_per_second": {"r²SCAN+rVV10": 9.3, "rev-vdW-DF2": 9.8, "RPBE": 12.0}, "spread_in_decades": 0.5}, {"celsius": 300, "log10_per_second": {"r²SCAN+rVV10": 9.8, "rev-vdW-DF2": 10.3, "RPBE": 12.1}, "spread_in_decades": 0.5}, {"celsius": 400, "log10_per_second": {"r²SCAN+rVV10": 10.2, "rev-vdW-DF2": 10.6, "RPBE": 12.1}, "spread_in_decades": 0.4}]}]}, "notes": ["In the potential, 5 of the 38 paths that were found reached the product with no saddle."], "states": {"about": "All of these are r²SCAN+rVV10's, unless a key names another method. An atom's number is its place in the cell, and a bonded neighbour is any atom within about 1.3 times the sum of the covalent radii, which at a saddle can be a mere contact. Energies count from the surface before the step, with any arriving gas far away. An imaginary wavenumber is from DFT's curvature along a direction that the optimiser's model gave, so its size is a lower limit. Where a molecule has no bound empty level, its LUMO is a state of its box. A d band's centre is taken from 10 eV below the Fermi level to 5 eV above. The dipole is the whole cell's, and is positive where its positive end is on top.", "in_order": [{"state": "the surface before the step", "is": "a minimum", "bonded_neighbours_Å": {"Mo54": "O65 2.04, O66 2.05, 10 Mo at 2.60 to 3.17", "O65": "Mo49 2.02, Mo54 2.04, Mo53 2.05"}, "bader_charges_e": {"Mo54": 0.62, "O65": -1.09}, "work_function_eV": 5.17, "d_band_centres_from_the_fermi_level_eV": {"Mo54": -0.45}, "dipole_e_Å": -0.25}, {"state": "the arriving gas", "is": "a molecule of HfCl₄", "lengths_Å": {"Hf73–Cl75": 2.3}, "bonded_neighbours_Å": {"Hf73": "Cl75 2.30, Cl74 2.30, Cl76 2.30, Cl77 2.30", "Cl75": "Hf73 2.30"}, "bader_charges_e": {"Hf73": 2.39, "Cl75": -0.6}, "homo_lumo_gap_eV": {"r²SCAN+rVV10": 5.88}}, {"state": "the path's start", "is": "a minimum", "energy_eV": -2.54, "lengths_Å": {"Hf73–Cl75": 2.34, "Hf73–O65": 2.11, "Cl75–Mo54": 3.75}, "bonded_neighbours_Å": {"Mo54": "O66 2.09, O65 2.10, 10 Mo at 2.54 to 3.21, Hf73 3.16", "O65": "Mo53 2.03, Mo54 2.10, Mo49 2.17, Hf73 2.11", "Hf73": "O66 2.00, O65 2.11, Cl77 2.34, Cl75 2.34, Cl74 2.52, Mo54 3.16, Mo50 3.30, Mo49 3.43", "Cl75": "Hf73 2.34"}, "bader_charges_e": {"Mo54": 0.46, "O65": -1.23, "Hf73": 2.48, "Cl75": -0.61, "sum over the atoms from the gas": 0.02}, "work_function_eV": 5.57, "dipole_e_Å": -0.5, "other_bonds_since_the_reactants": "Mo49–Hf73, Mo49–Cl74, Mo50–Hf73, Mo50–Cl76, Mo51–Cl76, Mo54–Hf73, Mo62–Cl76 and O66–Hf73 formed, and Hf73–Cl76 parted"}, {"state": "the saddle", "is": "a saddle", "energy_eV": -2.52, "lengths_Å": {"Hf73–Cl75": 2.4, "Hf73–O65": 2.11, "Cl75–Mo54": 3.37}, "imaginary_wavenumber_per_cm": 30, "bonded_neighbours_Å": {"Mo54": "O66 2.08, O65 2.11, 10 Mo at 2.54 to 3.24, Hf73 3.14", "O65": "Mo53 2.04, Mo54 2.11, Mo49 2.16, Hf73 2.11", "Hf73": "O66 2.03, O65 2.11, Cl77 2.34, Cl75 2.40, Cl74 2.54, Cl76 2.84, Mo54 3.14, Mo50 3.20, Mo49 3.37", "Cl75": "Hf73 2.40"}, "bader_charges_e": {"Mo54": 0.48, "O65": -1.22, "Hf73": 2.47, "Cl75": -0.63, "sum over the atoms from the gas": -0.02}, "work_function_eV": 5.68, "dipole_e_Å": -0.57, "other_bonds_since_the_reactants": "Mo49–Hf73, Mo49–Cl74, Mo50–Hf73, Mo50–Cl76, Mo62–Cl76 and O66–Hf73 formed, and Hf73–Cl76 parted"}, {"state": "the path's end", "is": "a minimum", "energy_eV": -2.81, "lengths_Å": {"Hf73–Cl75": 3.5, "Hf73–O65": 2.0, "Cl75–Mo54": 2.66}, "bonded_neighbours_Å": {"Mo54": "O66 2.08, O65 2.16, 10 Mo at 2.63 to 3.27, Cl75 2.66, Hf73 3.12", "O65": "Hf73 2.00, Mo53 2.06, Mo54 2.16, Mo49 2.35", "Hf73": "O65 2.00, O66 2.03, Cl77 2.33, Cl74 2.46, Cl76 2.51, Mo50 3.00, Mo54 3.12, Mo49 3.17", "Cl75": "Mo58 2.48, Mo59 2.65, Mo54 2.66"}, "bader_charges_e": {"Mo54": 0.55, "O65": -1.23, "Hf73": 2.42, "Cl75": -0.57, "sum over the atoms from the gas": -0.02}, "work_function_eV": 5.15, "dipole_e_Å": -0.24, "other_bonds_since_the_reactants": "Mo49–Hf73, Mo49–Cl74, Mo50–Hf73, Mo50–Cl76, Mo54–Hf73, Mo58–Cl75, Mo59–Cl75, Mo62–Cl76 and 1 more formed"}]}, "structures": {"about": "Positions in Å of the reacting groups and the atoms that hold them, with the vacuum along +z. The slab is periodic in its plane, so two bonded atoms may be printed a cell apart. The minima and saddles are r²SCAN+rVV10's.", "the path's start": "Mo49 3.48 5.20 12.78; Mo50 2.64 7.75 12.62; Mo51 1.68 10.34 12.69; Mo53 6.38 5.08 12.67; Mo54 5.50 7.68 12.62; Mo58 8.05 7.79 12.61; Mo59 7.14 10.35 12.63; Mo62 -0.01 7.68 12.69; O65 5.11 6.07 13.92; O66 4.25 8.58 14.02; Hf73 4.22 7.20 15.47; Cl74 2.81 5.12 15.29; Cl75 6.42 7.42 16.25; Cl76 1.42 8.58 14.65; Cl77 3.20 7.87 17.47", "the saddle": "Mo49 3.47 5.18 12.77; Mo50 2.61 7.76 12.62; Mo51 1.70 10.34 12.66; Mo53 6.37 5.09 12.68; Mo54 5.51 7.68 12.63; Mo58 8.05 7.78 12.63; Mo59 7.15 10.36 12.62; Mo62 0.00 7.67 12.70; O65 5.07 6.07 13.92; O66 4.20 8.61 13.94; Hf73 4.10 7.20 15.40; Cl74 2.79 5.03 15.25; Cl75 6.39 7.74 15.89; Cl76 1.53 8.28 14.84; Cl77 3.44 7.56 17.62", "the path's end": "Mo49 3.45 5.16 12.73; Mo50 2.58 7.77 12.62; Mo51 1.69 10.37 12.60; Mo53 6.37 5.11 12.70; Mo54 5.48 7.72 12.66; Mo58 8.11 7.73 12.69; Mo59 7.11 10.36 12.68; Mo62 0.03 7.65 12.66; O65 5.15 6.09 14.05; O66 4.12 8.61 13.95; Hf73 3.87 7.06 15.24; Cl74 2.77 4.85 15.27; Cl75 6.94 8.63 14.68; Cl76 1.55 8.01 15.09; Cl77 4.62 7.53 17.39"}, "notes_on_the_results": {"doubts": ["By the path's start, Mo49–Hf73, Mo50–Hf73, Mo50–Cl76, Mo51–Cl76, Mo54–Hf73, Mo62–Cl76 and O66–Hf73 formed, and Hf73–Cl76 parted too. The equation doesn't show that, and the energies include it.", "The path starts where Hf73–Cl76 parted already. No path up to there was converged, so a higher saddle may come first."]}, "run_times": ["search for the step's paths with the learned potential PET-MAD and D3(BJ) (77 atoms): 1,658 s on 16 vCPUs (AMD EPYC).", "first guesses at the step's saddles with the learned potential PET-MAD and D3(BJ) (77 atoms): 291 s on 16 vCPUs (AMD EPYC).", "searches for saddles and their ends with a learned potential, and not DFT, 3 runs (77 atoms): 23 to 160 s each on one shared H100.", "turning groups about their bonds, with no energies: 3 s on 4 vCPUs (AMD EPYC).", "relaxations with a learned potential, and not DFT, 2 runs (77 atoms): 18 to 27 s each on one shared H100.", "checks of the proposed structures with the learned potential PET-MAD and D3(BJ), 2 runs (77 atoms): 24 to 113 s each on 8 vCPUs (AMD EPYC).", "r²SCAN+rVV10 relaxation in our DFT code, with the learned potential PET-MAD choosing the steps, 8 runs (72 to 77 atoms): 175 to 381 s each on 16 vCPUs (AMD EPYC, Intel Xeon).", "r²SCAN+rVV10 single point in our DFT code, with a search for lower electronic states, 11 runs (72 to 77 atoms): 627 to 1,288 s each on 16 vCPUs (AMD EPYC, Intel Xeon).", "r²SCAN+rVV10 relaxation of a molecule in our DFT code, with the learned potential PET-MAD choosing the steps (5 atoms): 17 s on 8 vCPUs (AMD EPYC).", "r²SCAN+rVV10 single point of a molecule in our DFT code, with a search for lower electronic states (5 atoms): 31 s on 8 vCPUs (AMD EPYC).", "r²SCAN+rVV10 search for saddles and their ends in our DFT code, with the learned potential PET-MAD choosing the steps (77 atoms): 25,370 s on 16 vCPUs (Intel Xeon).", "search for the lowest product with the learned potential PET-MAD and D3(BJ) (77 atoms): 285 s on 16 vCPUs (AMD EPYC).", "rev-vdW-DF2 single point in our DFT code, with a search for lower electronic states, 2 runs (72 to 77 atoms): 294 to 529 s each on 16 vCPUs (AMD EPYC, Intel Xeon).", "RPBE single point in our DFT code, with a search for lower electronic states, 2 runs (72 to 77 atoms): 499 to 1,240 s each on 16 vCPUs (Intel Xeon).", "rev-vdW-DF2 single point of a molecule in our DFT code, with a search for lower electronic states (5 atoms): 22 s on 8 vCPUs (AMD EPYC).", "RPBE single point of a molecule in our DFT code, with a search for lower electronic states (5 atoms): 8 s on 8 vCPUs (AMD EPYC).", "rev-vdW-DF2 single points on 3 structures in our DFT code, with a search for lower electronic states (77 atoms): 3,513 s on 16 vCPUs (Intel Xeon).", "RPBE single points on 3 structures in our DFT code, with a search for lower electronic states (77 atoms): 1,378 s on 16 vCPUs (AMD EPYC).", "r²SCAN+rVV10 force constants by finite differences in our DFT code, 4 runs (72 to 77 atoms): 1,710 to 4,308 s each on 16 vCPUs (AMD EPYC, AMD EPYC 9755, Intel Xeon).", "r²SCAN+rVV10 force constants by finite differences in our DFT code (5 atoms): 82 s on 8 vCPUs (AMD EPYC)."]}